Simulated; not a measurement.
{"series": "Responses to fields and strains: Hf0.5Zr0.5O2 with 1 X on cation sites and 1 anion vacancy, in a cell of 32 formula units, as a (001) film at 0% strain", "what_changes": "the element X", "about": "These values are gathered from the members' own records, and the series may have further members that aren't given here. A pair of members is compared in the methods that have both. The methods disagree on it if two put it in opposite orders, each by more than any stated margin, and it's otherwise too close to tell if one is within that margin. Signs are counted likewise. A percentage is null where the mean size is within the margin. Agreement between methods doesn't show that they're right.", "quantities": [{"quantity": "the polar phase's static permittivity normal to the film", "methods_and_checks": ["DFT, for one domain at 0 K, from structures that the learned potential PET-MAD proposed. Each functional has its own relaxations. Against measurements, the static permittivity of stress-free cells in r²SCAN+rVV10 had errors of −31 to +145% (8 values) in HfO2 and its alloys and −11 to +27% (6 values) in ZrO2 and its alloys."], "members": [{"member": "Sr", "r²SCAN+rVV10": 24.8, "r²SCAN": 25.5, "PBEsol": 25.6, "LDA": 24.2}, {"member": "Mg", "r²SCAN+rVV10": 24.5, "r²SCAN": 25.3, "PBEsol": 25.4, "LDA": 24.0}, {"member": "Ca", "r²SCAN+rVV10": 24.7, "r²SCAN": 25.4, "PBEsol": 25.6, "LDA": 24.2}, {"member": "Ba", "r²SCAN+rVV10": 24.9, "r²SCAN": 25.7, "PBEsol": 25.8, "LDA": 24.3}, {"member": "Be", "r²SCAN+rVV10": 24.1, "r²SCAN": 24.9, "PBEsol": 25.0, "LDA": 23.7}, {"member": "Zn", "r²SCAN+rVV10": 24.8, "r²SCAN": 25.5, "PBEsol": 25.6, "LDA": 24.3}], "agreement": {"margin": 0.2, "all methods": {"on_each_member's_sign": {"agree": 6, "disagree": 0}, "on_each_pair's_order": {"agree": 6, "disagree": 0, "too_close_to_tell": 9}}, "r²SCAN against r²SCAN+rVV10": {"on_each_member's_sign": {"agree": 6, "disagree": 0}, "on_each_pair's_order": {"agree": 6, "disagree": 0, "too_close_to_tell": 9}, "mean_difference": 0.75, "mean_absolute_difference_as_percent_of_the_mean_size": 3.0, "mean_absolute_difference_in_changes_between_members_as_percent_of_their_mean_size": 18.0}, "PBEsol against r²SCAN+rVV10": {"on_each_member's_sign": {"agree": 6, "disagree": 0}, "on_each_pair's_order": {"agree": 6, "disagree": 0, "too_close_to_tell": 9}, "mean_difference": 0.867, "mean_absolute_difference_as_percent_of_the_mean_size": 3.5, "mean_absolute_difference_in_changes_between_members_as_percent_of_their_mean_size": 16.0}, "LDA against r²SCAN+rVV10": {"on_each_member's_sign": {"agree": 6, "disagree": 0}, "on_each_pair's_order": {"agree": 7, "disagree": 0, "too_close_to_tell": 8}, "mean_difference": -0.517, "mean_absolute_difference_as_percent_of_the_mean_size": 2.1, "mean_absolute_difference_in_changes_between_members_as_percent_of_their_mean_size": 26.0}}}, {"quantity": "the polar phase's e33, in C/m²", "methods_and_checks": ["DFT, for one domain at 0 K, from structures that the learned potential PET-MAD proposed. Each functional has its own relaxations. Signs are for an axis along the polarisation, as counted from the fluorite structure. This quantity wasn't checked against measurements in HfO2 or ZrO2."], "members": [{"member": "Sr", "r²SCAN+rVV10": -1.49, "r²SCAN": -1.32, "PBEsol": -1.39, "LDA": -1.6}, {"member": "Mg", "r²SCAN+rVV10": -1.34, "r²SCAN": -1.21, "PBEsol": -1.27, "LDA": -1.44}, {"member": "Ca", "r²SCAN+rVV10": -1.38, "r²SCAN": -1.21, "PBEsol": -1.28, "LDA": -1.48}, {"member": "Ba", "r²SCAN+rVV10": -1.51, "r²SCAN": -1.35, "PBEsol": -1.43, "LDA": -1.65}, {"member": "Be", "r²SCAN+rVV10": -1.37, "r²SCAN": -1.21, "PBEsol": -1.31, "LDA": -1.52}, {"member": "Zn", "r²SCAN+rVV10": -1.39, "r²SCAN": -1.23, "PBEsol": -1.32, "LDA": -1.51}], "agreement": {"margin": 0.015, "all methods": {"on_each_member's_sign": {"agree": 6, "disagree": 0}, "on_each_pair's_order": {"agree": 10, "disagree": 0, "too_close_to_tell": 5}}, "r²SCAN against r²SCAN+rVV10": {"on_each_member's_sign": {"agree": 6, "disagree": 0}, "on_each_pair's_order": {"agree": 11, "disagree": 0, "too_close_to_tell": 4}, "mean_difference": 0.158, "mean_absolute_difference_as_percent_of_the_mean_size": 11.2, "mean_absolute_difference_in_changes_between_members_as_percent_of_their_mean_size": 18.9}, "PBEsol against r²SCAN+rVV10": {"on_each_member's_sign": {"agree": 6, "disagree": 0}, "on_each_pair's_order": {"agree": 11, "disagree": 0, "too_close_to_tell": 4}, "mean_difference": 0.08, "mean_absolute_difference_as_percent_of_the_mean_size": 5.7, "mean_absolute_difference_in_changes_between_members_as_percent_of_their_mean_size": 24.6}, "LDA against r²SCAN+rVV10": {"on_each_member's_sign": {"agree": 6, "disagree": 0}, "on_each_pair's_order": {"agree": 12, "disagree": 0, "too_close_to_tell": 3}, "mean_difference": -0.12, "mean_absolute_difference_as_percent_of_the_mean_size": 8.5, "mean_absolute_difference_in_changes_between_members_as_percent_of_their_mean_size": 31.1}}}, {"quantity": "the polar phase's d33 with its plane clamped, in pm/V", "methods_and_checks": ["DFT, for one domain at 0 K, from structures that the learned potential PET-MAD proposed. Each functional has its own relaxations. Signs are for an axis along the polarisation, as counted from the fluorite structure. This quantity wasn't checked against measurements in HfO2 or ZrO2."], "members": [{"member": "Sr", "r²SCAN+rVV10": -4.02, "r²SCAN": -3.54, "PBEsol": -3.87, "LDA": -4.33}, {"member": "Mg", "r²SCAN+rVV10": -3.43, "r²SCAN": -3.11, "PBEsol": -3.4, "LDA": -3.72}, {"member": "Ca", "r²SCAN+rVV10": -3.59, "r²SCAN": -3.14, "PBEsol": -3.48, "LDA": -3.86}, {"member": "Ba", "r²SCAN+rVV10": -4.17, "r²SCAN": -3.7, "PBEsol": -4.08, "LDA": -4.59}, {"member": "Be", "r²SCAN+rVV10": -3.67, "r²SCAN": -3.24, "PBEsol": -3.67, "LDA": -4.14}, {"member": "Zn", "r²SCAN+rVV10": -3.62, "r²SCAN": -3.18, "PBEsol": -3.57, "LDA": -3.96}], "agreement": {"margin": 0.05, "all methods": {"on_each_member's_sign": {"agree": 6, "disagree": 0}, "on_each_pair's_order": {"agree": 12, "disagree": 0, "too_close_to_tell": 3}}, "r²SCAN against r²SCAN+rVV10": {"on_each_member's_sign": {"agree": 6, "disagree": 0}, "on_each_pair's_order": {"agree": 12, "disagree": 0, "too_close_to_tell": 3}, "mean_difference": 0.432, "mean_absolute_difference_as_percent_of_the_mean_size": 11.5, "mean_absolute_difference_in_changes_between_members_as_percent_of_their_mean_size": 18.5}, "PBEsol against r²SCAN+rVV10": {"on_each_member's_sign": {"agree": 6, "disagree": 0}, "on_each_pair's_order": {"agree": 13, "disagree": 0, "too_close_to_tell": 2}, "mean_difference": 0.0717, "mean_absolute_difference_as_percent_of_the_mean_size": 1.9, "mean_absolute_difference_in_changes_between_members_as_percent_of_their_mean_size": 20.4}, "LDA against r²SCAN+rVV10": {"on_each_member's_sign": {"agree": 6, "disagree": 0}, "on_each_pair's_order": {"agree": 13, "disagree": 0, "too_close_to_tell": 2}, "mean_difference": -0.35, "mean_absolute_difference_as_percent_of_the_mean_size": 9.3, "mean_absolute_difference_in_changes_between_members_as_percent_of_their_mean_size": 28.2}}}, {"quantity": "the tetragonal phase's static permittivity normal to the film, with its fourfold axis in the film's plane", "methods_and_checks": ["DFT, for one domain at 0 K, from structures that the learned potential PET-MAD proposed. Each functional has its own relaxations. Against measurements, the static permittivity of stress-free cells in r²SCAN+rVV10 had errors of −31 to +145% (8 values) in HfO2 and its alloys and −11 to +27% (6 values) in ZrO2 and its alloys."], "members": [{"member": "Sr", "note": "In every method the tetragonal cell has distorted with the cell's own period, and only 33 to 37% of the Hf and Zr that could have eight bonds keep them. That can halve its permittivity.", "r²SCAN+rVV10": 45.0, "r²SCAN": 46.8, "PBEsol": 43.2, "LDA": 39.8}, {"member": "Mg", "note": "Its own record lists a doubt. In r²SCAN+rVV10 the tetragonal cell would deform if it were wholly free, so its permittivity is only that of a held cell. The other methods weren't tested for that. The tetragonal phase's ions don't respond linearly to fields of ±1 MV/cm in r²SCAN+rVV10, so its linear values may hold only for much smaller ones.", "r²SCAN+rVV10": 96.3, "r²SCAN": 140.5, "PBEsol": 99.3, "LDA": 66.9}, {"member": "Ca", "r²SCAN+rVV10": 83.5, "r²SCAN": 121.1, "PBEsol": 93.7, "LDA": 64.7}, {"member": "Ba", "note": "In every method the tetragonal cell has distorted with the cell's own period, and only 41 to 55% of the Hf and Zr that could have eight bonds keep them. That can halve its permittivity.", "r²SCAN": 37.4, "PBEsol": 36.8, "LDA": 34.4}, {"member": "Be", "note": "In every method the tetragonal cell has distorted with the cell's own period, and only 48 to 59% of the Hf and Zr that could have eight bonds keep them. That can halve its permittivity.", "r²SCAN+rVV10": 38.4, "r²SCAN": 39.5, "PBEsol": 39.7, "LDA": 38.4}, {"member": "Zn", "note": "In r²SCAN the tetragonal cell has distorted with the cell's own period, and only 63% of the Hf and Zr that could have eight bonds keep them. That can halve its permittivity. The other methods are in a less distorted form.", "r²SCAN+rVV10": 75.6, "r²SCAN": 52.0, "PBEsol": 81.4, "LDA": 69.2}]}, {"quantity": "the monoclinic phase's static permittivity normal to the film, with its long axis (when stress-free) along the film's normal and its twofold axis in the film's plane", "methods_and_checks": ["DFT, for one domain at 0 K, from structures that the learned potential PET-MAD proposed. Each functional has its own relaxations. Against measurements, the static permittivity of stress-free cells in r²SCAN+rVV10 had errors of −31 to +145% (8 values) in HfO2 and its alloys and −11 to +27% (6 values) in ZrO2 and its alloys."], "members": [{"member": "Sr", "r²SCAN+rVV10": 15.8, "r²SCAN": 16.2, "PBEsol": 16.4, "LDA": 15.5}, {"member": "Mg", "r²SCAN+rVV10": 15.4, "r²SCAN": 15.8, "PBEsol": 16.1, "LDA": 15.2}, {"member": "Ca", "r²SCAN+rVV10": 15.5, "r²SCAN": 15.9, "PBEsol": 16.2, "LDA": 15.2}, {"member": "Ba", "r²SCAN+rVV10": 16.1, "r²SCAN": 16.5, "PBEsol": 16.7, "LDA": 15.8}, {"member": "Be", "r²SCAN+rVV10": 15.4, "r²SCAN": 15.7, "PBEsol": 16.0, "LDA": 15.2}, {"member": "Zn", "r²SCAN+rVV10": 15.6, "r²SCAN": 16.0, "PBEsol": 16.3, "LDA": 15.4}], "agreement": {"margin": 0.2, "all methods": {"on_each_member's_sign": {"agree": 6, "disagree": 0}, "on_each_pair's_order": {"agree": 7, "disagree": 0, "too_close_to_tell": 8}}, "r²SCAN against r²SCAN+rVV10": {"on_each_member's_sign": {"agree": 6, "disagree": 0}, "on_each_pair's_order": {"agree": 8, "disagree": 0, "too_close_to_tell": 7}, "mean_difference": 0.383, "mean_absolute_difference_as_percent_of_the_mean_size": 2.5, "mean_absolute_difference_in_changes_between_members_as_percent_of_their_mean_size": 10.4}, "PBEsol against r²SCAN+rVV10": {"on_each_member's_sign": {"agree": 6, "disagree": 0}, "on_each_pair's_order": {"agree": 7, "disagree": 0, "too_close_to_tell": 8}, "mean_difference": 0.65, "mean_absolute_difference_as_percent_of_the_mean_size": 4.2, "mean_absolute_difference_in_changes_between_members_as_percent_of_their_mean_size": 18.8}, "LDA against r²SCAN+rVV10": {"on_each_member's_sign": {"agree": 6, "disagree": 0}, "on_each_pair's_order": {"agree": 8, "disagree": 0, "too_close_to_tell": 7}, "mean_difference": -0.25, "mean_absolute_difference_as_percent_of_the_mean_size": 1.6, "mean_absolute_difference_in_changes_between_members_as_percent_of_their_mean_size": 18.8}}}]}